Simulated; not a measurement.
{"formula": "YMg8Cu4", "space_group": "I4/mmm", "property": "orbital make-up of the electronic states", "method": {"name": "r²SCAN, with Löwdin's projections of the states", "program": "our DFT code", "known_error": "In our tests on 61 crystals, our DFT code and VASP agreed within 0.05 eV on a centre and 1 point on a share nine times in ten, but another choice of orbitals often changes a share by 10 to 60% of itself, and typically moves a centre by 0.1 eV, or by 0.3 for an early metal's d and 0.7 for a metal's p."}, "notes": ["Our DFT code projects the states on free atoms' orbitals, made orthogonal by Löwdin's method, and our own script averages over energy, so counts and shares are approximate.", "A shell's centre is the mean energy of the middle 80% of its filled states, over all its element's atoms, and its marks are the means around their 10% and 90% points. Its count includes its share of the bonds, so a formally empty shell has one too.", "Energies are from the Fermi level, and states are counted down to −12 eV, or −17 for Y 4d. A shell may have gaps between its marks, so its centre is a mean and needn't be a level. Weight in a distant band can pull a mark far out, and the centre too.", "Densities of states are of both spins, and are converged to about 5%, except beside narrow peaks and in dips. Those at the Fermi level are averaged over about 0.1 eV, so beside a steep edge they take in its tail.", "The d shell of Y is wide enough to take in part of the neighbours' states, so its weight in the filled states and at the Fermi level can be too high."], "caution": "Some of these results are doubtful; see the notes after them.", "values": {"filled_shells": {"Y 4d": {"electrons_per_atom": 2.8, "centre_eV": -1.4, "lower_mark_eV": -4.1, "upper_mark_eV": -0.1}, "Cu 3d": {"electrons_per_atom": 9.8, "centre_eV": -3.06, "lower_mark_eV": -3.6, "upper_mark_eV": -2.4}}, "states_at_the_fermi_level_per_eV_per_atom": 0.49, "mean_states_per_eV_per_atom_in_ranges_from_the_fermi_level": {"−1.5 to 0 eV": 0.44, "−0.3 to 0 eV": 0.51, "0 to 0.3 eV": 0.5, "0 to 1.5 eV": 0.35}, "shares_at_the_fermi_level_percent": {"Y 4d": 29, "Cu 3d": 5, "the rest": 66}, "states_at_the_fermi_level_per_eV_per_atom_of_its_element": {"Y 4d": 1.86, "Cu 3d": 0.082}}, "structure": {"cell": {"a": 9.46, "c": 5.352}, "sites": [["Y", "2a", 0, 0, 0], ["Mg", "8i", 0.3413, 0, 0], ["Mg", "8j", 0.2841, 0.5, 0], ["Cu", "8f", 0.25, 0.25, 0.25]], "relaxed_in": "r²SCAN", "starting_structure": "a calculated one from the Alexandria database"}, "ground_state": {"method": "r²SCAN", "program": "our DFT code", "energy_above_hull_meV_per_atom": 40, "magnetic_order": "none"}, "notes_on_the_results": {"notes": ["Within 1.5 eV of the Fermi level the density of states, per eV and atom and averaged over about 0.1 eV, is highest (0.52) at −0.05 eV. Within 1.5 eV of the Fermi level it is lowest (0.23) at the upper end of that range.", "The rest of the states lies in shells that aren't named, such as most elements' outer s, or in no orbital, as between the atoms. At the Fermi level it is so large that the named shells are a poor description. Most metals' empty p shells aren't projected on, so their neighbours' counts and shares take in part of that weight."]}, "run_times": {"this_property": ["Our DFT code, r²SCAN single point with density of states (13 atoms, 8×8×8 k-mesh, 14×14×14 k-mesh for the density of states): 33 s on 16 vCPUs (AMD EPYC)."]}}